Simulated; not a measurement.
{"formula": "La2Bi", "space_group": "I4/mmm", "property": "magnetic moments under pressure", "method": {"name": "r²SCAN+rVV10, from cells of slightly less and more volume with the shape and atoms relaxed, at 0 K", "program": "dft", "known_error": "In our tests of r²SCAN on three strongly magnetic metals, the net moment's fall with pressure was within 12% of the measured one in two of them, but three times too small in YFe₂, and in 29 crystals whose d ln m/d ln V was 1 or more, another meta-GGA found no magnetic order in half, and typically differed by a factor of two in the rest."}, "notes": ["The values leave out spin–orbit coupling."], "caution": "Some of these results are doubtful; see the notes after them.", "structure": {"cell": {"a": 4.661, "c": 18.698}, "sites": [["La", "4c", 0, 0.5, 0], ["La", "4e", 0, 0, 0.1815], ["Bi", "4e", 0, 0, 0.3636]], "relaxed_in": "r²SCAN+rVV10", "starting_structure": "a calculated one from the Materials Project"}, "values": {"log_moment_slope_with_log_volume": 3.33, "hydrostatic_bulk_modulus_GPa": 49.3}, "ground_state": {"method": "r²SCAN+rVV10", "program": "dft", "energy_above_hull_meV_per_atom": 0, "magnetic_order": "ferromagnetic"}, "notes_on_the_results": {"notes": ["With 2% less and more volume (steps of 0.02 in ln V), and the shape and atoms relaxed, in the same magnetic order, the pressure changes by +1.03 and −0.94 GPa, which is a bulk modulus of 49.3 GPa. Each 1% of volume changes a by 0.40% and c by 0.19%.", "The integral of the spin density's size, which is 0.35 μB per atom, changes by −6.75% when squeezed and by +6.56% when stretched, so d ln m/d ln V is 3.33. The net moment changes by −0.065 and +0.063 μB per formula unit.", "Its elastic constants didn't settle whether the structure is mechanically stable, and these results are for it with its symmetry kept.", "The remaining notes are on the crystal's structure and ground state.", "DFT often gives a metal weak moments that the real one lacks, so this one's may not be real."]}, "run_times": {"this_property": ["r²SCAN+rVV10 relaxation in a fixed cell, 7 runs (6 atoms, 512 k-points, spin-polarised): from 14 s (1 step) to 28 s (3 steps) on 16 vCPUs (AMD EPYC), summing to 2.4 min."]}}